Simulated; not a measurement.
{"formula": "ScInTeO6", "space_group": "P-31c", "property": "refractive index and optical absorption", "method": {"name": "r²SCAN by independent particles, moved to HSE06's gap, without excitons, local fields, phonons or spin–orbit coupling", "program": "dft", "known_error": "In our tests on 54 crystals with direct gaps over 1.2 eV, it missed the refractive index measured below the gap by 3% on average, while Abbe numbers were about a quarter too high, and absorption near the edge was often only half the measured."}, "notes": ["If p, d or f levels of Te form a band edge, spin–orbit coupling mixes them, which can shrink the spread between polarisations.", "The onsets share the error of HSE06's gap. In our tests on 31 oxides and halides of Zn, Cd, Ga, In, Ge, Sn or Sb, HSE06's gap was nearly always narrower than the measured one, by 0.55 eV on average.", "The remaining notes are on the crystal's structure and ground state.", "The gap in r²SCAN is typically 20 to 30% too narrow, by our tests."], "structure": {"cell": {"a": 5.261, "c": 9.054}, "sites": [["Sc", "2c", "1/3", "2/3", 0.25], ["In", "2b", 0, 0, 0], ["Te", "2d", "2/3", "1/3", 0.25], ["O", "12i", 0.0244, 0.363, 0.633]], "relaxed_in": "r²SCAN", "starting_structure": "a calculated one from the Alexandria database"}, "values": {"refractive_index_at_long_wavelengths": 1.96, "electronic_permittivity": 3.85, "refractive_index_at_589_nm": 2.0, "refractive_index_at_589_nm_by_polarisation": {"across c": 2.03, "along c": 1.94}, "birefringence_at_long_wavelengths": 0.091, "birefringence_at_589_nm": 0.094, "abbe_number": 34, "onset_of_direct_absorption_at_1_per_μm_eV": 3.93, "onset_above_band_gap_eV": 0.19, "onset_of_direct_absorption_at_10_per_μm_eV": 5.22, "direct_absorption_at_589_nm_per_μm": 0, "efficiency_of_an_ideal_solar_cell_0.5_μm_thick_by_direct_absorption_percent": 0.1}, "ground_state": {"method": "r²SCAN", "program": "dft", "energy_above_hull_meV_per_atom": 72, "magnetic_order": "none"}, "notes_on_the_results": {"notes": ["Every transition is moved up by 1.08 eV, which makes the least direct gap 3.80 eV, as in HSE06. The band gap in HSE06 is 3.73 eV, and without phonons nothing is absorbed between the two.", "The transition across r²SCAN's least direct gap, at Γ, is allowed: its Kane energy 2|p|²/m is 1.05 eV, as a mean over polarisations (0.01 across c and 3.2 along c). That is summed over the 3 transitions within about 0.03 eV of the lowest.", "Some polarisation reaches 1 per μm at 3.84 eV, and at 4.52 eV all of them do, a spread of 0.69 eV. By axis, it is first reached at 4.52 eV across c and 3.84 eV along c.", "Up to 11 eV, the mean ε₂, smoothed by 0.1 eV, has peaks of 3.8 at 8.0 eV and 6.3 at 10.6 eV."]}, "run_times": {"this_property": ["HSE06 single point with band energies (18 atoms, 48 k-points, bands at 3 k-points): 29 s on 16 vCPUs (AMD EPYC).", "r²SCAN single point with independent-particle optics (18 atoms, 75 k-points, 136 bands, k·p interpolation between the k-points): 37 s on 4 vCPUs (AMD EPYC).", "r²SCAN single point with independent-particle optics (18 atoms, 75 k-points, 1 k-point for the optics, 38 empty bands): 13 s on 4 vCPUs (AMD EPYC).", "Together these used 11 vCPU-minutes."]}}